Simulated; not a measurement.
{"formula": "CaSb2O6", "space_group": "P-31m", "property": "point defect", "of": {"defect": "Fe on Sb's site"}, "method": {"name": "HSE06 supercell at one k-point, with the atoms held where r²SCAN left them after a search in PBEsol, and corrected for its size", "program": "VASP 6.6.1, with our DFT code for the band gap and the permittivities, and pydefect 0.10.1 for the correction", "known_error": "Twelve levels of V to Ni in five semiconductors, none an oxide or halide, lay 0.2 eV too near the valence band on average and up to 0.75."}, "notes": ["Charges from +3 to −3 were calculated, in a supercell of 72 atoms whose images lie 10.1 Å apart. There, at one mean-value k-point, away from Γ, VASP relaxed 32 defect structures with PBEsol, and then, with r²SCAN, the best at each charge that the defect held. A relaxation stops, often at its first step in the second functional, once it is predicted to gain under 4 meV more in the first or 8 meV in the second, and that gain is counted. One that runs out of steps may have up to 50 meV left. The size correction (after Kumagai and Oba) uses a static permittivity of 7.1 to 9.8 by axis.", "VASP then ran HSE06 on seven of the defect's structures and on the perfect cell, with the atoms held. Those are the states that were stable in r²SCAN or might become so, with any other spin that lay lowest in PBEsol but that neither of the two could hold, and the hybrid hasn't tested any other charge. The valence-band top is the perfect cell's highest level, moved by r²SCAN's step from its k-point to the true top, and the gap of 4.8 eV is HSE06's by our DFT code. These values leave out spin–orbit coupling, which hardly changes the ground state's gap.", "Where Fe has a partly filled d or f shell, its levels are less sure, since its structures and spins come from semilocal functionals, and a hybrid too can misplace such a shell.", "Only the nearest neighbours are listed, so longer bonds may be left out.", "The remaining notes are on the crystal's structure and ground state.", "The gap in r²SCAN is typically 20 to 30% too narrow, by our tests."], "caution": "Some of these results are doubtful; see the notes after them.", "values": {"host_band_gap_eV": 4.78, "stable_charges": [1, 0, -1, -2], "further_charges_may_be_stable": true, "transition_levels": [{"charges": "+1/0", "above_valence_band_eV": 0.43, "below_conduction_band_eV": 4.36}, {"charges": "0/-1", "above_valence_band_eV": 2.39, "below_conduction_band_eV": 2.39}, {"charges": "-1/-2", "above_valence_band_eV": 2.77, "below_conduction_band_eV": 2.01}]}, "structure": {"cell": {"a": 5.257, "c": 5.032}, "sites": [["Ca", "1a", 0, 0, 0], ["Sb", "2d", "1/3", "2/3", 0.5], ["O", "6k", 0.3682, 0, 0.2832]], "relaxed_in": "r²SCAN", "starting_structure": "a measured one from the Crystallography Open Database"}, "ground_state": {"method": "r²SCAN", "program": "our DFT code", "energy_above_hull_meV_per_atom": 0, "magnetic_order": "none"}, "notes_on_the_results": {"notes": ["The study in r²SCAN has these doubts. At a charge of +2, but for the move of the valence-band top to HSE06's, holes are bound hardly more deeply than in the perfect crystal, if at all, and may lie on the host. So that charge isn't counted. Whether a charge more positive than +1 is stable isn't known, since that turns on an energy that this method can't give. The hybrid ran only on its structures, so a level beside a charge of +2 isn't settled here either.", "As the Fermi level rises through the gap, the defect's charge goes from +1 to 0, then −1, then −2. (+1/0) lies 0.43 eV above the valence-band top and 4.36 eV below the conduction-band bottom. (0/−1) lies 2.39 eV above the valence-band top and 2.39 eV below the conduction-band bottom. (−1/−2) lies 2.77 eV above the valence-band top and 2.01 eV below the conduction-band bottom.", "Counting from the valence-band top, the study from r²SCAN's energies, in the same gap, has (+2/+1) at 0.39 eV; (+1/0) at 0.79 eV; (0/−1) at 2.97 eV; (−1/−2) at 3.65 eV. Not all of that study's levels are settled.", "At a charge of −2, with five unpaired electrons and 87% of the atoms' spin on one Fe, it has 6 O at 2.03 Å, where Sb had 6 O at 1.99 Å. At a charge of −1, with two unpaired electrons and 93% of the atoms' spin on one Fe, it has 6 O at 1.88 to 1.94 Å, where Sb had 6 O at 1.99 Å. At a charge of 0, with three unpaired electrons and 97% of the atoms' spin on one Fe, it has 6 O at 1.87 Å, where Sb had 6 O at 1.99 Å. At a charge of +1, with four unpaired electrons and 68% of the atoms' spin on one Fe, it has 6 O at 1.86 Å, where Sb had 6 O at 1.99 Å.", "In HSE06 some of the charge is in a band at a charge of +3 and −3, so those are left out.", "At a charge of +2, HSE06 leaves a force of 2.5 eV/Å, net of any in the perfect cell, on an atom of a localised state that misses being stable by 0.22 eV, so that state might gain up to some tenths of an eV by relaxing.", "In r²SCAN another spin lay about as low at a charge of −1. The hybrid may not have been run with that spin, so such a charge may be more stable than it seems here.", "In the study in r²SCAN, the last hole at a charge of +1 is bound hardly more deeply, if at all, than one that traps itself in the perfect crystal, which gains 0.76 eV with its self-interaction avoided. So it may belong or pass to the host, and that charge may not be stable. HSE06 often makes so wide a gap too narrow, by a few tenths of an eV or, in the widest, by over 2 eV, so levels may lie further from one edge or both than is given, and one just inside the true gap may be missed."]}, "run_times": {"this_property": ["Our DFT code, r²SCAN single point (9 atoms, 96 k-points): 4 s on 4 vCPUs (AMD EPYC).", "Our DFT code, HSE06 single point with band energies (9 atoms, 4×4×4 k-mesh, bands at 2 k-points): 21 s on 16 vCPUs (AMD EPYC).", "Our DFT code, r²SCAN single point with band energies (9 atoms, 150 k-points, bands at 4 k-points): 7 s on 4 vCPUs (AMD EPYC).", "Our DFT code, r²SCAN DFPT Γ-point phonons, permittivity and Born charges with their ground state (9 atoms, 96 k-points, further k-points of its own for the field's response): 13 s on 16 vCPUs (AMD EPYC).", "pydefect, finite-size charge corrections, 43 runs: 2 to 5 s each on 4 vCPUs, summing to 96 s.", "Its runs, timed or not, include those on the perfect crystal, and the semilocal search for the defect's structures."]}}